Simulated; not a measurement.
{"formula": "ScCoNi2C", "space_group": "P4/mmm", "property": "relaxed structure and formation energy", "method": {"name": "r²SCAN", "program": "dft", "known_error": "On magnetic metals in our tests, it missed measured formation enthalpies by 0.08 eV per atom and volumes by 2% on average. Its competing phases and elements may have used any of our builds. Put on one zero, their energies agreed within 0.13 meV per atom in nine of ten, but about one magnetic run in fifty ended in another state."}, "notes": ["A learned potential took the relaxation's first steps, and DFT finished it. No distortion of lower symmetry was looked for, except any that an order of spins or orbitals brings, so the crystal may be unstable against one.", "The hull is built from a list of measured and predicted phases of these elements, in the same method. Most of those were relaxed by a learned potential and then loosely by DFT, which in a few left the potential's cell as it was.", "In our tests the cohesive energies of 22 transition metals missed by 0.4 eV per atom on average, and a compound carries its elements' errors in proportion.", "The states at the Fermi level are averaged over about 0.1 eV.", "Our list of phases has no other structure of this formula, so none was compared.", "r²SCAN puts the magnetic metals Cr, Fe and Co too low in energy beside many of their compounds, so one that has been made can seem unstable, most of all where that element is among its competing phases. In our tests, the formation energies of CoSb, Co₂P, Zr₂Co, HfCo₂, FeGe, FeSi and Cr₃Si lay about 0.1 to 0.2 eV per atom above measured ones, but those of Pt's alloys with Cr or Fe (CrPt₃, FePt, FePt₃ and Fe₃Pt) lay about as far below.", "r²SCAN can give a metal moments that are too large, or that the real one lacks, and can choose the wrong order."], "structure": {"cell": {"a": 3.853, "c": 3.819}, "sites": [["Sc", "1a", 0, 0, 0], ["Co", "1c", 0.5, 0.5, 0], ["Ni", "2e", 0, 0.5, 0.5], ["C", "1d", 0.5, 0.5, 0.5]], "relaxed_in": "r²SCAN", "before_relaxation": {"source": "a calculated one from the Alexandria database", "space_group": "P4/mmm", "cell": {"a": 3.867, "c": 3.834}, "sites": [["Sc", "1a", 0, 0, 0], ["Co", "1c", 0.5, 0.5, 0], ["Ni", "2e", 0, 0.5, 0.5], ["C", "1d", 0.5, 0.5, 0.5]]}}, "values": {"formation_energy_eV_per_atom": -0.234, "energy_above_hull_meV_per_atom": 83, "cohesive_energy_eV_per_atom": 5.37, "band_gap_eV": 0.0, "states_at_fermi_level_per_eV_per_atom": 0.38, "unenhanced_sommerfeld_coefficient_mJ_per_K2_per_mol_of_atoms": 0.89, "density_g_per_cm3": 6.83, "volume_Å3_per_atom": 11.34, "magnetic_order": "ferromagnetic", "kind_of_order_is_decided_in_this_method": true, "net_moment_μB_per_formula_unit": 1.79, "dimensions_of_bonding": 3, "is_polar": false, "nearest_neighbours_Å": {"Co–C": 1.91, "Ni–C": 1.93, "Sc–Ni": 2.71}, "neighbours": {"Sc": "8 Ni at 2.71 Å and 4 Co at 2.72 Å [cuboctahedron]", "Co": "2 C at 1.91 Å (180° apart), 8 Ni at 2.71 Å and 4 Sc at 2.72 Å", "Ni": "2 C at 1.93 Å (180° apart), 4 Sc at 2.71 Å, 4 Co at 2.71 Å and 4 Ni at 2.72 Å", "C": "2 Co at 1.91 Å and 4 Ni at 1.93 Å [CCo₂Ni₄ octahedron]"}, "shortest_distances_of_other_pairs_Å": {"Sc–Sc": 3.82, "Co–Co": 3.82}, "lowest_mixture_of_other_formulas": [{"formula": "ScNi3", "space_group": "R-3m", "share_of_atoms": 0.32, "formation_energy_eV_per_atom": -0.401, "structure_is_by_analogy": true}, {"formula": "Co3Ni", "space_group": "P6_3/mmc", "share_of_atoms": 0.267, "formation_energy_eV_per_atom": -0.021, "structure_is_from": "the Materials Project"}, {"formula": "ScNiC2", "space_group": "Amm2", "share_of_atoms": 0.267, "formation_energy_eV_per_atom": -0.39, "structure_is_by_analogy": true}, {"formula": "Sc4Ni2C5", "space_group": "Pmm2", "share_of_atoms": 0.147, "formation_energy_eV_per_atom": -0.539, "structure_is_by_analogy": true}], "energy_above_that_mixture_meV_per_atom": 83}, "notes_on_the_results": {"notes": ["The formation energy is relative to hcp Sc (ferromagnetic in r²SCAN, unlike the real metal; the moments lower that metal by about 40 meV per Sc atom), ferromagnetic fcc Co (lower in r²SCAN than its usual form), ferromagnetic fcc Ni and graphite."]}, "run_times": {"relaxation_and_ground_state": ["The learned potential PET-OMat, first guess at the structure, which DFT may not use (5 atoms): 15 s on 4 vCPUs (AMD EPYC).", "r²SCAN single point, 11 runs: from 4 s (5 atoms, 150 k-points, spin-polarised) to 31 s (10 atoms, 384 k-points, spin-polarised, light settings) on 4 vCPUs, summing to 2.9 min.", "r²SCAN single point (20 atoms, 192 k-points, spin-polarised, light settings): 10 s on 16 vCPUs (AMD EPYC).", "r²SCAN relaxation (5 atoms, 640 k-points, spin-polarised, 5 steps): 16 s on 4 vCPUs (AMD EPYC).", "r²SCAN relaxation (10 atoms, 7×7×7 k-mesh, spin-polarised, 4 steps): 11 s on 16 vCPUs (AMD EPYC).", "r²SCAN single point with band energies (5 atoms, 1,458 k-points, bands at 322 k-points, spin-polarised): 10 s on 16 vCPUs (AMD EPYC).", "Together these used 22 vCPU-minutes."]}}